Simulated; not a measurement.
{"formula": "GdAl2", "space_group": "Fd-3m", "property": "magnetic ground state among collinear orders", "method": {"name": "r²SCAN", "program": "dft", "known_error": "On compounds whose moments are Gd's in our tests, it told rightly whether a magnet has a net moment or is an antiferromagnet in 74 of 88, and gave a net moment to 14 of the 68 antiferromagnets. Its competing phases and elements may have used one too. Put on one zero, their energies agreed within 0.13 meV per atom in nine of ten, but about one magnetic run in fifty ended in another state."}, "notes": ["The moments are spins alone, and a site's is that within a sphere whose radius is about 0.4 of its atom's shortest bond.", "r²SCAN can choose the wrong magnetic order in a metal."], "caution": "Some of these results are doubtful; see the notes after them.", "structure": {"origin_choice": 2, "cell": {"a": 7.889}, "sites": [["Gd", "8a", 0.125, 0.125, 0.125], ["Al", "16d", 0.5, 0.5, 0.5]], "relaxed_in": "r²SCAN", "starting_structure": "a calculated one from the Materials Project"}, "values": {"magnetic_order": "ferromagnetic", "kind_of_order_is_decided_in_this_method": true, "net_moment_μB_per_formula_unit": 7.57, "magnetisation_T": 1.44, "site_moments_μB": {"Gd": 7.34, "Al": -0.04}, "spin_polarisation_at_fermi_level_percent": -9, "list_of_orders": [{"order": "parallel spins", "energy_meV_per_magnetic_atom": 0}, {"order": "spins opposed in 1/4 of the Gd–Gd pairs at 3.42 Å and 7/12 at 6.54 Å", "energy_meV_per_magnetic_atom": 19.3}, {"order": "spins opposed in 1/4 of the Gd–Gd pairs at 3.42 Å and 3/4 at 6.54 Å", "energy_meV_per_magnetic_atom": 24}, {"order": "spins opposed in half of the Gd–Gd pairs at 3.42 Å and half at 6.54 Å", "energy_meV_per_magnetic_atom": 37}, {"order": "spins opposed in all of the Gd–Gd pairs at 3.42 Å and all at 6.54 Å", "energy_meV_per_magnetic_atom": 64}]}, "measured": ["The measured magnetic order is ferromagnetic, at low temperature (quoted by Ebrahimi-Jaberi and Jalali-Asadabadi, Scientific Reports, 2025).", "A real order can be non-collinear, or repeat over a longer distance than any of the few arrangements that are calculated.", "Measured: saturation moment per atom 2.37 μB (printed per Gd atom).", "Measured: saturation moment per atom 2.37 μB.", "Measured: saturation moment per atom 2.32 μB (C15).", "Measured: saturation moment per atom 2.33 μB (C15).", "Measured: saturation moment per atom 2.37 μB (MgCu2 type, single crystal, 4.2 K, induction magnetometry)."], "ground_state": {"method": "r²SCAN", "program": "dft", "energy_above_hull_meV_per_atom": 0}, "notes_on_the_results": {"notes": ["By their coarse meshes of k-points, the list's energies can be several meV off.", "The polarisation is averaged over about 0.1 eV, and is negative since it favours the minority spin.", "This is the lowest state found from six collinear starts. The list's distances and energies, per Gd, are from rougher runs with fewer k-points, on the structure relaxed from parallel spins. With the two compared states relaxed and with the full k-points, the best other state lies 21 meV per Gd higher. The list leaves out further states, from +77 up."]}}